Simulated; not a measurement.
{"formula": "Sc4Co", "space_group": "I4_1/amd", "property": "electric field gradients and quadrupole couplings", "method": {"name": "r²SCAN", "program": "dft", "known_error": "In our tests on 74 crystals, none a known magnet or with a U, 83 quadrupole couplings lay typically 10% from the measured ones, but small ones can be far off, and in four salts with nearly degenerate d orbitals Fe's Mössbauer splittings were mostly 1.6 to 3 times too large."}, "notes": ["The gradients are for atoms at rest. Vzz is the tensor's principal value of largest size. A coupling is the size of eQVzz/h, for the isotope's tabulated quadrupole moment Q (Stone, IAEA, INDC(NDS)-0833, 2021).", "The gradients are those of the magnetic state, whose order, uneven filling of the orbitals or slight distortion can give a site a gradient or an asymmetry that the structure's symmetry forbids. Where it makes a site's atoms differ, the largest is given. An NQR line leaves out the hyperfine field of that order, which would split it.", "The remaining notes are on the crystal's structure and ground state.", "Another structure of this formula, one from Alexandria in space group I4/m, lies 44 meV per atom below the crystal.", "r²SCAN puts the magnetic metals Cr, Fe and Co too low in energy beside many of their compounds, so one that has been made can seem unstable, most of all where that element is among its competing phases."], "caution": "Some of these results are doubtful; see the notes after them.", "values": {"sites": {"Sc": {"Vzz_1e21_V_per_m2": -2.33, "asymmetry": 0.73, "Vzz_axis": "at 75° to its shortest bond (to Co)", "isotope": "45Sc", "quadrupole_coupling_size_MHz": 12.4, "highest_NQR_line_MHz": 2.51}, "Co": {"Vzz_1e21_V_per_m2": -14.8, "asymmetry": 0.0, "isotope": "59Co", "quadrupole_coupling_size_MHz": 151, "highest_NQR_line_MHz": 32.3}}}, "structure": {"origin_choice": 2, "cell": {"a": 7.677, "c": 7.505}, "sites": [["Sc", "16h", 0, 0.0497, 0.207], ["Co", "4a", 0, 0.75, 0.125]], "relaxed_in": "r²SCAN", "starting_structure": "a calculated one from the Alexandria database"}, "ground_state": {"method": "r²SCAN", "program": "dft", "energy_above_hull_meV_per_atom": 59, "magnetic_order": "ferromagnetic", "kind_of_order_is_decided_in_this_method": false}, "notes_on_the_results": {"notes": ["At Co, a coarser mesh of k-points may change the gradient by up to a quarter, or by 0.04 × 10²¹ V/m² where it is small.", "The remaining notes are on the crystal's structure and ground state.", "The magnetic order is undecided, since a rougher run with opposed spins, which are slight within the atomic spheres, ended near or below parallel spins and wasn't followed up. DFT often gives a metal weak moments that the real one lacks, so this one's may not be real."]}, "run_times": {"this_property": ["r²SCAN single point with electric field gradients, 2 runs (10 atoms, spin-polarised): 28 s (864 k-points) and 57 s (1,944 k-points) on 16 vCPUs."]}}